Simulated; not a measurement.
{"what": "Decomposition of WOBr2 in the gas", "formula": "WOBr2", "about": "The first step by which one uncharged molecule falls into two, in the gas, which competes with atomic layer deposition. Routes of several steps, chains of radicals, reactions between molecules and those on surfaces weren't searched, and any of them can be far faster. The molecule is a precursor, a co-reactant or a possible by-product of a cycle that deposits a conductor, and may never have been made. Formulas show which atoms are joined, and no multiple bonds.", "method": {"program": "The DFT code, in Gaussian basis sets, with all electrons and scalar relativity (X2C), but for the values that are marked as in plane waves.", "search": "The learned potential OrbMol-v2 searched each species' shapes, conformers and spins. It also ranked the breaking of every bond outside a ring, and the usual eliminations, in which an atom or group moves through a ring of up to six to another that then leaves. It sought the saddles of up to six with low products. DFT followed the loss of each ligand from a metal, and what the potential found likeliest of the rest. Retro-ene steps, those that break two bonds of a ring, and most within one alkyl group weren't searched.", "structures": "The lowest few forms of each low spin, and the saddles, were relaxed in PBE0-D3(BJ), which also gave the harmonic vibrations. That used x2c-TZVPPall on C and H, and the energies' basis on other atoms.", "energies": "Single points on those structures, each with a search for lower electronic states, in x2c-TZVPPall (quadruple zeta from K on) with added diffuse functions, and with no counterpoise correction. Open shells are unrestricted, and so is a singlet where that lowers it. Each species has the spin that is lowest in ωB97M-V, which is the main method, and a saddle has the molecule's. ωB97M(2) is a double hybrid, which can fail badly for a partly filled d shell.", "CCSD(T)": "On restricted Hartree–Fock orbitals, in x2c-TZVPPall, plus MP2's change on going to x2c-QZVPPall with added diffuse functions. Hf to Hg instead have cc-pwCVTZ-PP and cc-pwCVQZ-PP, with core potentials. The valence is correlated, with any shells just under it. It isn't extrapolated to a complete basis.", "plane_waves": "Four functionals that are used on metals' surfaces are shown for comparison, and enter no rate. They are PAW single points on the same structures and spins, with 10 Å or more between periodic images, and cutoffs centred on 510 or 570 eV. RPBE has no dispersion, and optB88-vdW is close kin to rev-vdW-DF2, so their agreement shows little.", "thermal_terms": "An ideal gas of rigid rotors with unscaled harmonic vibrations, in one conformer. The entropy of modes under about 100 cm⁻¹ is damped by Grimme's formula. All the methods share these terms, and the spin–orbit shift.", "charges_and_bond_orders": "Intrinsic charges come from the DFT code's own form of intrinsic atomic orbitals, and bond orders are Wiberg–Mayer indices in similar orbitals.", "rates": "A channel with a saddle has transition-state theory's rate, with no tunnelling. One without is a rough ceiling, as no path was calculated: the equilibrium constant, times the rate at which its products would rejoin at every collision of hard spheres 5 Å across. That ceiling and kT/h cap every channel. A barrier to rejoining, a change of spin or the need to line up can make the real rate lower by powers of ten. Each is then slowed to 100 Pa of N2 by Lindemann and Hinshelwood's formula, with strong collisions and harmonic states. They're forward rates alone, and an error of 10 kJ/mol changes one 8-fold at 300 °C. The shared entropies' error can be tenfold too, and isn't in the spread."}, "check_against_measurements": "On 30 measured transition metals' bond enthalpies (nearly all to F, Cl or methyl, and none of them to Zr or Hf), ωB97M-V is off by a mean of 18 kJ/mol (4.8%), and passes the marks that were set beforehand. Those had too few cases like this molecule's fastest channel to check it. Against 5 measured rates of silanes' and aluminium alkyls' eliminations at high pressure, the rates were off by a mean factor of 18.1 in ωB97M-V, 19.8 in PBE0-D3(BJ) and 86.0 in r²SCAN-D4. As free-energy barriers, in ωB97M-V, 8 differences between them of over 0.2 eV (0.68 on average) were 29% off, and 100% had the right sign. So ωB97M-V missed our pass mark (tenfold, with differences under 50% off and 85% right in sign). No transition metal's rate was checked, nor the slowing at low pressure.", "searched": {"starts_of_the_molecule": 42, "channels_ranked_by_the_learned_potential": 3, "saddles_sought": 0, "saddles_that_it_found": 0}, "doubts": ["Some of these results are doubtful; see the notes after them."], "channels": [{"reaction": "WOBr2 → WOBr + Br", "how": "a ligand leaves the metal", "products_less_the_molecule": {"enthalpy_at_298_K_kJ_per_mol": {"ωB97M-V": 380.5, "PBE0-D3(BJ)": 387.5, "r²SCAN-D4": 394.9, "ωB97M(2)": 391.6, "CCSD(T)": 384.8}, "agreement": "They agree on its sign, and span 14 kJ/mol, or 4% of ωB97M-V's.", "the_same_in_plane_waves": {"rev-vdW-DF2": 396.8, "r²SCAN+rVV10": 397.3, "optB88-vdW": 393.1, "RPBE": 367.7}, "spin–orbit_shift_within_those_kJ_per_mol (self-consistent two-component PBE0's)": -13.5, "PBE0-D3(BJ)_entropy_at_298_K_and_1_bar_J_per_mol_K": 133}, "ceiling_on_the_forward_rate_at_300_°C": {"log10_per_s_in_100_Pa_of_N2": {"ωB97M-V": -21.2, "PBE0-D3(BJ)": -21.7, "r²SCAN-D4": -22.4, "ωB97M(2)": -22.1, "CCSD(T)": -21.5}, "in_ωB97M-V": {"at_high_pressure": {"log10_per_s": -18.0, "Arrhenius_energy_kJ_per_mol": 380, "log10_of_the_prefactor_per_s": 16.6}, "log10_of_the_share_of_10_Pa_of_this_reactant_that_this_step_alone_would_split_at_equilibrium": -11.8}}}, {"reaction": "WOBr2 → WBr2 + O", "how": "a ligand leaves the metal", "products_less_the_molecule": {"enthalpy_at_298_K_kJ_per_mol": {"ωB97M-V": 723.1, "PBE0-D3(BJ)": 715.3, "r²SCAN-D4": 747.8, "ωB97M(2)": 755.3, "CCSD(T)": 740.1}, "agreement": "They agree on its sign, and span 40 kJ/mol, or 6% of ωB97M-V's.", "the_same_in_plane_waves": {"rev-vdW-DF2": 796.7, "r²SCAN+rVV10": 749.5, "optB88-vdW": 785.9, "RPBE": 746.6}, "spin–orbit_shift_within_those_kJ_per_mol (self-consistent two-component PBE0's)": -1.4, "PBE0-D3(BJ)_entropy_at_298_K_and_1_bar_J_per_mol_K": 138}, "ceiling_on_the_forward_rate_at_300_°C": {"log10_per_s_in_100_Pa_of_N2": {"ωB97M-V": -50.8, "PBE0-D3(BJ)": -50.1, "r²SCAN-D4": -53.0, "ωB97M(2)": -53.7, "CCSD(T)": -52.3}, "in_ωB97M-V": {"at_high_pressure": {"log10_per_s": -48.6, "Arrhenius_energy_kJ_per_mol": 722, "log10_of_the_prefactor_per_s": 17.2}, "log10_of_the_share_of_10_Pa_of_this_reactant_that_this_step_alone_would_split_at_equilibrium": -27.3}}}], "these_channels_together": {"conditions": "10 Pa of the vapour in 100 Pa of N2. In ωB97M-V at 300 °C the fastest is WOBr2 → WOBr + Br, which has only a ceiling. It's for single molecules, with no oligomer counted.", "fastest_of_them_at_300_°C": "the same in every method", "log10_of_the_ceiling_on_the_forward_rate_per_s": {"100 °C": {"ωB97M-V": -39.1, "PBE0-D3(BJ)": -40.0, "r²SCAN-D4": -41.0, "ωB97M(2)": -40.5, "CCSD(T)": -39.6}, "200 °C": {"ωB97M-V": -28.2, "PBE0-D3(BJ)": -28.9, "r²SCAN-D4": -29.7, "ωB97M(2)": -29.3, "CCSD(T)": -28.6}, "300 °C": {"ωB97M-V": -21.2, "PBE0-D3(BJ)": -21.7, "r²SCAN-D4": -22.4, "ωB97M(2)": -22.1, "CCSD(T)": -21.5}, "400 °C": {"ωB97M-V": -16.3, "PBE0-D3(BJ)": -16.8, "r²SCAN-D4": -17.3, "ωB97M(2)": -17.1, "CCSD(T)": -16.6}}, "spread_across_methods_in_powers_of_ten": {"100 °C": 1.9, "200 °C": 1.5, "300 °C": 1.2, "400 °C": 1.0}, "°C_at_which_the_ceiling_on_the_forward_rate_reaches_0.01_per_s": {"ωB97M-V": "over 800", "PBE0-D3(BJ)": "over 800", "r²SCAN-D4": "over 800", "ωB97M(2)": "over 800", "CCSD(T)": "over 800"}, "°C_at_which_WOBr2 → WOBr + Br_alone_would_split_1%_of_10_Pa_of_its_reactant_at_equilibrium": {"ωB97M-V": "over 800", "PBE0-D3(BJ)": "over 800", "r²SCAN-D4": "over 800", "ωB97M(2)": "over 800", "CCSD(T)": "over 800"}}, "species": [{"species": "WOBr2", "spin_in_ωB97M-V": "triplet", "spins_relaxed_in_DFT": ["singlet", "triplet"], "other_low_spins'_electronic_energies_over_it_kJ_per_mol": {"broken-symmetry singlet": {"ωB97M-V": 9.1, "PBE0-D3(BJ)": 17.2, "r²SCAN-D4": 5.0, "ωB97M(2)": 8.5}}, "in_PBE0-D3(BJ)": {"ligands": [{"ligand": "Br", "count": 2, "distances_Å": {"W–Br": [2.406]}, "summed_bond_order": 0.91, "intrinsic_charge_e": -0.35}, {"ligand": "O", "count": 1, "distances_Å": {"W–O": [1.668]}, "summed_bond_order": 2.04, "intrinsic_charge_e": -0.48}], "centre's_charge_e": {"intrinsic": 1.17, "Bader": 1.87}, "dipole_moment_D": 0.86, "highest_filled_level_eV": -6.78, "orbital_gap_eV": 3.44, "zero_point_energy_kJ_per_mol": 11.7, "entropy_at_298_K_J_per_mol_K": 363, "atoms_Å": "W 0.000 0.000 0.000; Br -2.240 0.573 0.668; Br 0.585 -2.127 -0.963; O 1.206 1.132 0.215"}}, {"species": "WOBr", "spin_in_ωB97M-V": "quartet", "spins_relaxed_in_DFT": ["doublet", "quartet"], "other_low_spins'_electronic_energies_over_it_kJ_per_mol": {"broken-symmetry doublet": {"ωB97M-V": 46.5, "PBE0-D3(BJ)": 55.5, "r²SCAN-D4": 36.9, "ωB97M(2)": 53.0}}, "in_PBE0-D3(BJ)": {"ligands": [{"ligand": "Br", "count": 1, "distances_Å": {"W–Br": [2.437]}, "summed_bond_order": 0.84, "intrinsic_charge_e": -0.44}, {"ligand": "O", "count": 1, "distances_Å": {"W–O": [1.68]}, "summed_bond_order": 2.06, "intrinsic_charge_e": -0.52}], "centre's_charge_e": {"intrinsic": 0.96, "Bader": 1.46}, "atoms_Å": "W 0.000 0.000 0.000; Br 0.075 -2.300 -0.801; O 1.003 1.203 0.607"}}, {"species": "Br", "spin_in_ωB97M-V": "doublet"}, {"species": "WBr2", "spin_in_ωB97M-V": "quintet", "spins_relaxed_in_DFT": ["singlet", "triplet", "quintet"], "other_low_spins'_electronic_energies_over_it_kJ_per_mol": {"triplet": {"ωB97M-V": 19.4, "PBE0-D3(BJ)": 57.5, "r²SCAN-D4": 59.5, "ωB97M(2)": 20.4}, "broken-symmetry singlet": {"ωB97M-V": 53.6, "PBE0-D3(BJ)": 81.1, "r²SCAN-D4": 58.8, "ωB97M(2)": 56.5}}, "in_PBE0-D3(BJ)": {"ligands": [{"ligand": "Br", "count": 2, "distances_Å": {"W–Br": [2.399]}, "summed_bond_order": 0.98, "intrinsic_charge_e": -0.35}], "centre's_charge_e": {"intrinsic": 0.7, "Bader": 1.05}, "atoms_Å": "W 0.000 0.000 0.000; Br 1.549 1.499 1.054; Br -1.734 -0.135 -1.653"}}, {"species": "O", "spin_in_ωB97M-V": "triplet", "other_low_spins'_electronic_energies_over_it_kJ_per_mol": {"broken-symmetry singlet": {"ωB97M-V": 85.8, "PBE0-D3(BJ)": 72.3, "r²SCAN-D4": 61.5, "ωB97M(2)": 87.5}}}], "relaxed_again_in_plane_waves": {"method": "From the same search, relaxed in rev-vdW-DF2 with the spin held, and with vibrations by finite differences. Its entropy is harmonic, at 1 bar, with softer modes raised to 50 cm⁻¹.", "species": [{"species": "WOBr2", "in_rev-vdW-DF2": {"spin": "triplet", "entropy_at_298_K_J_per_mol_K": 370, "wavenumbers_cm⁻¹_(imaginary_as_negative)": "66 82 167 248 288 1015"}, "other_low_spins'_electronic_energies_over_it_kJ_per_mol": {"singlet": {"rev-vdW-DF2": 3.7, "r²SCAN+rVV10": 5.7, "optB88-vdW": 3.5, "RPBE": 14.4}}, "the_singlet_was_relaxed_as_a_closed_shell_and_its_energy_has_opposed_spins_in": ["rev-vdW-DF2", "r²SCAN+rVV10", "optB88-vdW", "RPBE"]}]}, "notes_on_the_results": {"doubts": ["In ωB97M-V the broken-symmetry singlet of WOBr2 is only 9 kJ/mol higher, which is too little to be sure of its spin.", "In ωB97M-V the triplet of WBr2 is only 19 kJ/mol higher, which is too little to be sure of its spin."]}, "run_times": ["search over shapes, conformers and spins, with the learned potential OrbMol-v2, 3 runs (3 to 4 atoms): 12 to 21 s each on 4 vCPUs (AMD EPYC, Intel Xeon).", "rev-vdW-DF2 relaxations and vibrations in plane waves, in the DFT code (4 atoms): 2,311 s on 8 vCPUs (Intel Xeon).", "single points in four functionals in plane waves, in the DFT code, 8 runs (1 to 4 atoms): 57 to 777 s each on 8 vCPUs (AMD EPYC, Intel Xeon).", "PBE0-D3(BJ) relaxations and vibrations, in the DFT code, 5 runs (1 to 4 atoms): 6 to 12,837 s each on 4 vCPUs (AMD EPYC, Intel Xeon).", "single points in four functionals, with PBE0's charges and bond orders, in the DFT code, 10 runs (1 to 4 atoms): 4 to 1,222 s each on 4 vCPUs (AMD EPYC, Intel Xeon).", "survey of the ways to fall apart, with the learned potential OrbMol-v2 (4 atoms): 20 s on 4 vCPUs (AMD EPYC).", "PBE0 single points without and with spin–orbit coupling, in the DFT code, 5 runs (1 to 4 atoms): 3 to 153 s each on 4 vCPUs (AMD EPYC, Intel Xeon).", "CCSD(T) in a triple-zeta basis, and MP2 in a quadruple-zeta one, in the DFT code (4 atoms): 214 s on 16 vCPUs (AMD EPYC).", "CCSD(T) in a triple-zeta basis, and MP2 in a quadruple-zeta one, in the DFT code, 2 runs (3 atoms): 105 to 160 s each on 8 vCPUs (AMD EPYC, Intel Xeon).", "CCSD(T) in a triple-zeta basis, and MP2 in a quadruple-zeta one, in the DFT code, 2 runs (1 atoms): 3 to 4 s each on 4 vCPUs (AMD EPYC)."]}